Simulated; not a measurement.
{"formula": "MnPt4Zn5", "space_group": "Pmma", "property": "orbital make-up of the electronic states", "method": {"name": "r²SCAN, with Löwdin's projections of the states", "program": "our DFT code", "known_error": "In our tests on 61 crystals, our DFT code and VASP agreed within 0.05 eV on a centre and 1 point on a share nine times in ten, but another choice of orbitals often changes a share by 10 to 60% of itself, and typically moves a centre by 0.1 eV, or by 0.3 for an early metal's d and 0.7 for a metal's p."}, "notes": ["Our DFT code projects the states on free atoms' orbitals, made orthogonal by Löwdin's method, and our own script averages over energy, so counts and shares are approximate.", "A shell's centre is the mean energy of the middle 80% of its filled states, over all its element's atoms, and its marks are the means around their 10% and 90% points. Its count includes its share of the bonds, so a formally empty shell has one too.", "In our tests against measurement (in arXiv:1505.05245 and arXiv:2007.11150), r²SCAN put the d states of Zn and Cd 1.6 to 3.2 eV too high.", "Energies are from the Fermi level, and states are counted down to −12 eV, or −17 for Zn 3d. A shell may have gaps between its marks, so its centre is a mean and needn't be a level. Weight in a distant band can pull a mark far out, and the centre too.", "Densities of states are of both spins, and are converged to about 5%, except beside narrow peaks and in dips. Those at the Fermi level are averaged over about 0.1 eV, so beside a steep edge they take in its tail.", "These states are calculated without spin–orbit coupling, which would split Pt 5d.", "The remaining notes are on the crystal's structure and ground state.", "r²SCAN can give a metal moments that are too large, or that the real one lacks, and can choose the wrong order."], "caution": "Some of these results are doubtful; see the notes after them.", "structure": {"cell": {"a": 4.453, "b": 14.059, "c": 4.539}, "sites": [["Mn", "2e", 0.25, 0, 0.2069], ["Pt", "4k", 0.25, 0.1944, 0.2113], ["Pt", "4k", 0.25, 0.3986, 0.2162], ["Zn", "2f", 0.25, 0.5, 0.7151], ["Zn", "4k", 0.25, 0.1005, 0.706], ["Zn", "4k", 0.25, 0.2982, 0.7127]], "relaxed_in": "r²SCAN", "starting_structure": "a calculated one from the Alexandria database"}, "values": {"filled_shells": {"Mn 3d": {"electrons_per_atom": 5.7, "centre_eV": -3.34, "lower_mark_eV": -5.1, "upper_mark_eV": -1.4}, "Pt 5d": {"electrons_per_atom": 9.3, "centre_eV": -3.4, "lower_mark_eV": -6.1, "upper_mark_eV": -1.6}, "Zn 3d": {"electrons_per_atom": 10.0, "centre_eV": -7.51, "lower_mark_eV": -8.0, "upper_mark_eV": -6.5}}, "states_at_the_fermi_level_per_eV_per_atom": 0.33, "mean_states_per_eV_per_atom_in_ranges_from_the_fermi_level": {"−1.5 to 0 eV": 0.38, "−0.3 to 0 eV": 0.33, "0 to 0.3 eV": 0.33, "0 to 1.5 eV": 0.37}, "shares_at_the_fermi_level_percent": {"Pt 5d": 30, "Mn 3d": 17, "Zn 3d": 1, "the rest": 52}, "states_at_the_fermi_level_per_eV_per_atom_of_its_element": {"Mn 3d": 0.54, "Pt 5d": 0.25, "Zn 3d": 0.01}}, "ground_state": {"method": "r²SCAN", "program": "our DFT code", "energy_above_hull_meV_per_atom": 92, "magnetic_order": "antiferromagnetic"}, "notes_on_the_results": {"notes": ["Within 1.5 eV of the Fermi level the density of states, per eV and atom and averaged over about 0.1 eV, is highest (0.52) at the lower end of that range. Within 1.5 eV of the Fermi level it is lowest (0.31) at −0.05 eV.", "The rest of the states lies in shells that aren't named, such as most elements' outer s, or in no orbital, as between the atoms. At the Fermi level it is so large that the named shells are a poor description. Most metals' empty p shells aren't projected on, so their neighbours' counts and shares take in part of that weight.", "The remaining notes are on the crystal's structure and ground state.", "The crystal's relaxation began in space group P4/mmm with 10 atoms in the primitive cell, and didn't keep that symmetry.", "Against the structure on which the magnetic orders were first compared, the lowest one's relaxation strains the crystal by up to 1.3% and shifts atoms by up to 0.20 Å."]}, "run_times": {"this_property": ["Our DFT code, r²SCAN single point with density of states (40 atoms, 96 k-points, 600-point k-mesh for the density of states, spin-polarised): 4.5 min on 16 vCPUs (AMD EPYC)."]}}